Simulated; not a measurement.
{"formula": "Li2O2", "space_group": "P6_3/mmc", "property": "point defect", "of": {"defect": "N on O's site"}, "method": {"name": "r²SCAN supercell at one k-point, searched from several starting structures in PBEsol, corrected for its size, and set against HSE06's band edges", "program": "VASP 6.6.1, with our DFT code for the band edges and the permittivity, and pydefect 0.10.1 for the correction", "known_error": "Twenty-four acceptors' levels were 0.26 eV from measured ones on average, and mostly too deep; formation energies were 0.5 eV off for Schottky and Frenkel pairs, nearly all in halides, and a like calculation of neutral oxygen vacancies was 0.8 eV off."}, "notes": ["Charges from +1 to −1 were calculated, in a supercell of 96 atoms whose images lie 9.8 Å apart. There, at one k-point, VASP relaxed nine defect structures with PBEsol, and then, with r²SCAN, the best at each charge that the defect held. A relaxation stops, often at its first step in the second functional, once it is predicted to gain under 4 meV more in the first or 8 meV in the second, and that gain is counted. One that runs out of steps may have up to 50 meV left. The size correction (after Kumagai and Oba) uses a static permittivity of 7.2 to 11.5 by axis.", "The remaining notes are on the crystal's structure and ground state.", "The gap in r²SCAN is typically 20 to 30% too narrow, by our tests."], "caution": "Some of these results are doubtful; see the notes after them.", "values": {"host_band_gap_eV": 4.44, "stable_charges": [1, 0, -1], "transition_levels": [{"charges": "+1/0", "above_valence_band_eV": 1.09, "below_conduction_band_eV": 3.34}, {"charges": "0/-1", "above_valence_band_eV": 3.13, "below_conduction_band_eV": 1.31}], "formation_energy_with_fermi_level_at_valence_band_top_eV": {"+1": 2.58, "0": 3.67, "-1": 6.8}, "formation_energy_with_fermi_level_in_mid_gap_eV": 3.67, "growth_for_these_energies": {"chemical_potentials_from_elements_at_0_K_eV": {"N": -1.76, "O": -0.16}, "in_equilibrium_with": ["solid Li₂O from the Materials Project", "solid LiNO₃ from the Materials Project"]}, "unpaired_electrons": {"+1": 0, "0": 1, "-1": 0}, "capture_of_a_carrier": {"charge_before": -1, "captures": "hole", "zero_phonon_line_eV": 3.13, "relaxation_energy_eV": 1.52, "mean_phonon_energy_meV": 77, "huang_rhys_factor": 19.7, "classical_barrier_to_nonradiative_capture_eV": 0.42, "emission_peak_if_radiative_eV": 1.61, "emission_width_at_300_K_eV": 0.85}}, "structure": {"cell": {"a": 3.112, "c": 7.595}, "sites": [["Li", "2a", 0, 0, 0], ["Li", "2c", "1/3", "2/3", 0.25], ["O", "4f", "1/3", "2/3", 0.6494]], "relaxed_in": "r²SCAN", "starting_structure": "a calculated one from the Materials Project"}, "ground_state": {"method": "r²SCAN", "program": "our DFT code", "energy_above_hull_meV_per_atom": 0, "magnetic_order": "none"}, "notes_on_the_results": {"notes": ["Aligned by the mean electrostatic potential, HSE06's valence-band top lies 0.91 eV below r²SCAN's, and its conduction-band bottom 0.73 eV above r²SCAN's, whose gap is 2.80 eV with the supercell's settings. Unless it is said below, a deep level stays put while those edges move, so its depth changes by that edge's shift.", "At a charge of −1, it has 2 O at 1.44 to 1.58 Å, where O had 1 O at 1.53 Å, and lies 0.3 Å off the site, and one O atom has moved 1.5 Å towards the defect's site. At a charge of 0, with one unpaired electron and 54% of the atoms' spin on one N, it has 2 O at 1.33 to 1.41 Å, where O had 1 O at 1.53 Å, and lies 0.3 Å off the site, and one O atom has moved 1.9 Å towards the defect's site. At a charge of +1, it has 2 O at 1.27 to 1.31 Å, where O had 1 O at 1.53 Å, and lies 0.3 Å off the site, and one O atom has moved 1.9 Å towards the defect's site.", "By these energies the crystal can't form from O₂ at 1000 K and 1 bar (−1.10 eV for O), so the growth that needs the least of that gas is taken, whether or not it is the best.", "At a charge of −1 the defect can capture a hole from the valence-band top, which frees 3.13 eV. The atoms then move, by 2.1 amu^½ Å in mass-weighted distance, and give 1.52 eV to phonons, so the emission peaks at 1.61 eV. Of that relaxation, 0.49 eV is the correction for the cell's size, mostly for the ions' polarisation beyond it. The motion and its forces are only those within the cell. By the forces that set off that motion, the phonons' mean energy is 77 meV, and so the Huang–Rhys factor is 20. That makes the band 0.81 eV wide at half its height in the cold, and 0.85 eV at 300 K. The two states' parabolas cross 0.42 eV up, which is the classical barrier to capture without light. Any error in HSE06's gap passes into these energies. Stiff modes rule the phonons' mean energy, so the Huang–Rhys factor is a lower bound. The hole is taken from its band's edge, though by this method it first traps itself in this crystal, by 0.83 eV, which would lower the zero-phonon line by as much. In our tests in GaN, this method's emission peaks were 0.15 to 0.9 eV too low.", "By this method, the last electron at a charge of −1 is bound hardly more deeply, if at all, than one that traps itself in the perfect crystal, which gains perhaps 1.92 eV with its self-interaction avoided. So it may belong or pass to the host, and that charge may not be stable. Only the nearest neighbours are listed, so longer bonds may be left out. HSE06 often makes so wide a gap too narrow, by a few tenths of an eV or, in the widest, by over 2 eV, so levels may lie further from one edge or both than is given, and one just inside the true gap may be missed. The edges' error also passes into the formation energies of charged states, and of those with a shallow or localised carrier."]}, "run_times": {"this_property": ["Our DFT code, r²SCAN single point (8 atoms, 192 k-points): 2 s on 4 vCPUs (AMD EPYC).", "Our DFT code, HSE06 single point with band energies (8 atoms, 192 k-points, bands at 1 k-point): 17 s on 16 vCPUs (AMD EPYC).", "Our DFT code, r²SCAN single point with band energies (8 atoms, 324 k-points, bands at 4 k-points): 4 s on 4 vCPUs (AMD EPYC).", "Our DFT code, r²SCAN DFPT Γ-point phonons, permittivity and Born charges with their ground state (8 atoms, 324 k-points, 400-point k-mesh for the field's response in a reduced basis): 61 s on 16 vCPUs (Intel Xeon).", "pydefect, finite-size charge corrections, 9 runs: 2 to 3 s each on 4 vCPUs (AMD EPYC), summing to 22 s.", "Its runs, timed or not, include those on the perfect crystal, and any on an element, but not those behind its hull of competing phases."]}}